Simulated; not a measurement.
{"formula": "K2Cr2US6", "space_group": "C2/m", "property": "refractive index and optical absorption", "method": {"name": "r²SCAN by independent particles, moved to HSE06's gap, without excitons, local fields, phonons or spin–orbit coupling", "program": "dft", "known_error": "We have no test on magnets, and in our tests on 54 other crystals with direct gaps over 1.2 eV, it missed the refractive index measured below the gap by 3% on average."}, "notes": ["Spin–orbit coupling, which is left out, splits a partly filled f shell, and may change the gap and this spectrum markedly.", "HSE06 can open a false gap in a magnetic chalcogenide, pnictide or intermetallic compound of V, Cr, Fe, Co or Ni that is really a metal, or make a real gap far too wide: in one of our tests three times the measured one.", "The onsets share the error of HSE06's gap. We have no test on such magnets, and in our tests on four magnetic dioxides of actinides HSE06 missed the measured gap by 0.3 eV on average.", "Coordinates of k are in the reciprocal axes of the conventional cell.", "The remaining notes are on the crystal's structure and ground state.", "A partly filled 5f shell has several states in r²SCAN, and a calculation can end in one that is up to 0.1 eV per atom above the lowest, with another gap and another ranking of the magnetic orders.", "The ground state's moments on uranium are the spins alone, without the orbital moments that spin–orbit coupling brings. The real moments on uranium, and their order, may be quite different, or they may vanish.", "r²SCAN puts the filled 5f levels of uranium too high and the empty ones too low, so the real gap may be much wider than r²SCAN's.", "The ground state's two gaps alone don't show whether spin–orbit coupling has inverted the bands.", "r²SCAN can choose the wrong magnetic order, or give one to a crystal that really has none."], "caution": "Some of these results are doubtful; see the notes after them.", "structure": {"cell": {"a": 6.301, "b": 11.173, "c": 7.761, "beta": 105.26}, "sites": [["K", "4g", 0, 0.1615, 0], ["Cr", "4h", 0, 0.3333, 0.5], ["U", "2c", 0, 0, 0.5], ["S", "4i", 0.3027, 0, 0.314], ["S", "8j", 0.2372, 0.1812, 0.6835]], "relaxed_in": "r²SCAN", "starting_structure": "a calculated one from the Alexandria database"}, "values": {"refractive_index_at_long_wavelengths": 2.34, "electronic_permittivity": 5.46, "refractive_index_at_589_nm": 2.54, "refractive_index_at_589_nm_by_polarisation": {"perpendicular to the ab plane": 2.2, "along b": 2.63, "along a": 2.75}, "birefringence_at_long_wavelengths": 0.316, "birefringence_at_589_nm": 0.543, "abbe_number": null, "onset_of_direct_absorption_at_1_per_μm_eV": 1.97, "onset_above_band_gap_eV": 0.12, "onset_of_direct_absorption_at_10_per_μm_eV": 2.83, "direct_absorption_at_589_nm_per_μm": 1.3, "efficiency_of_an_ideal_solar_cell_0.5_μm_thick_by_direct_absorption_percent": 19.7}, "ground_state": {"method": "r²SCAN", "program": "dft", "energy_above_hull_meV_per_atom": 19, "magnetic_order": "ferromagnetic", "kind_of_order_is_decided_in_this_method": false}, "notes_on_the_results": {"notes": ["Every transition is moved up by 1.53 eV, which makes the least direct gap 1.88 eV, as in HSE06. The band gap in HSE06 is 1.85 eV, and without phonons nothing is absorbed between the two.", "The transition across r²SCAN's least direct gap, at a point near k = (0.61, 0, −0.18), is forbidden or nearly so: its Kane energy 2|p|²/m is under 0.01 eV. No transition at that point up to 3.0 eV higher has a mean Kane energy of 1 eV.", "Some polarisation reaches 1 per μm at 1.90 eV, and at 3.21 eV all of them do, a spread of 1.31 eV. The first polarisation lies along b and the last perpendicular to the ab plane, 90° apart. In between, the strongest absorption falls back to 1.5 per μm, at 2.64 eV.", "Up to 9 eV, the mean ε₂, smoothed by 0.1 eV, has peaks of 3.0 at 2.9 eV, 7.2 at 4.8 eV and 6.0 at 6.1 eV.", "Light of 589 nm lies above the direct gap, so the index there is the real part of a complex one, which we haven't tested and which can change fast with the wavelength. The mean index rises by 0.0854 from 656 to 486 nm, for an Abbe number of 18.0, which doesn't count, since the crystal absorbs at or near those wavelengths.", "Sunlight (AM1.5G) offers 18.2 mA/cm² above the band gap of 1.85 eV, of which a film 500 nm thick on a mirror, with no reflection at its front, absorbs 13.8. With only the radiative loss of a perfect absorber with that gap, a film's efficiency would be 19.7%. That is as uncertain as the absorption near the edge.", "The shift exceeds the gap that it corrects, so the strength of the absorption near the edge is uncertain. Where that absorption is strong, the index is uncertain too, even at long wavelengths. In a magnet one shift for all transitions is crude, and those within an ion's own shell, which colour many such crystals, are missing. With uranium, spin–orbit coupling could lower the edge by anything from almost nothing to about 1.2 eV, and no value from this spectrum is corrected for that. If p, d or f levels of uranium form a band edge, spin–orbit coupling mixes them, which can brighten a weak or forbidden transition, though not one that parity forbids, and can shrink the spread between polarisations. r²SCAN misplaces the f levels of uranium, so the transitions from or to them are unreliable.", "The remaining notes are on the crystal's structure and ground state.", "The magnetic order is undecided, since the lowest states are too close to rank with confidence."]}, "run_times": {"this_property": ["HSE06 single point with band energies, 2 runs (11 atoms, 30 k-points, bands at 9 k-points, spin-polarised): 6.5 to 13 min each on 16 vCPUs (Intel Xeon).", "PBEsol+U single point, 2 runs (11 atoms, 12 k-points, spin-polarised): 16 to 85 s each on 4 vCPUs (Intel Xeon).", "PBEsol+U search for the lowest filling of the orbitals (11 atoms, 12 k-points, spin-polarised, light settings): 90 s on 4 vCPUs (Intel Xeon).", "r²SCAN single point with independent-particle optics, 2 runs (11 atoms, 160 k-points, spin-polarised): 79 s (1 k-point for the optics, 37 empty bands) and 11 min (71 empty bands, k·p interpolation between the k-points) on 16 vCPUs (Intel Xeon).", "Together these used 8.7 vCPU-hours."]}}